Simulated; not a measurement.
{"formula": "LaAsOSe2", "space_group": "P4/nmm", "property": "effective masses", "method": {"name": "r²SCAN+rVV10 without spin–orbit coupling or phonons, as the bare bands' conductivity masses, averaged over each edge's carriers at 300 K", "program": "The DFT code and BoltzTraP2 26.3.1", "known_error": "In our tests against HSE06 with spin–orbit coupling, r²SCAN's mean masses were 8% off for the electrons of 12 semiconductors and 13% off for the holes of nine, which were mostly too light."}, "notes": ["A carrier's mass is the harmonic mean over directions.", "The distance to the next band is the least at one k-point, among the states within 0.1 eV of the edge.", "Coordinates of k are in the reciprocal axes of the conventional cell."], "caution": "The crystal's structure or ground state is in some doubt; see the notes after the results.", "structure": {"origin_choice": 2, "cell": {"a": 3.962, "c": 14.083}, "sites": [["La", "2c", 0.25, 0.25, 0.0909], ["As", "2c", 0.25, 0.25, 0.6302], ["O", "2a", 0.75, 0.25, 0], ["Se", "2c", 0.25, 0.25, 0.3956], ["Se", "2c", 0.25, 0.25, 0.797]], "relaxed_in": "r²SCAN+rVV10", "starting_structure": "a calculated one from the Alexandria database"}, "values": {"electron_mass_mₑ": 0.16, "electron_masses_by_direction_mₑ": {"in the ab plane": 0.11, "along c": 7.3}, "electron_density_of_states_mass_mₑ": 3.0, "effective_density_of_conduction_states_at_300_K_per_cm3": 1.3e+20, "conduction_bottom_at": "near k = (0.47, 0, 0.46)", "distance_to_the_next_conduction_band_eV": 0.0, "hole_mass_mₑ": 0.094, "hole_masses_by_direction_mₑ": {"in the ab plane": 0.063, "along c": 14}, "hole_density_of_states_mass_mₑ": 0.68, "effective_density_of_valence_states_at_300_K_per_cm3": 1.4e+19, "valence_top_at": "near k = (0.48, 0, 0.01)", "distance_to_the_next_valence_band_eV": 0.0}, "ground_state": {"method": "r²SCAN+rVV10", "program": "dft", "energy_above_hull_meV_per_atom": 62, "magnetic_order": "none"}, "notes_on_the_results": {"notes": ["The interpolation failed our checks on a uniform k-mesh of 256 points, so these masses are from one of 726, with any finer points near the band edges.", "The remaining notes are on the crystal's structure and ground state.", "In r²SCAN+rVV10, a gap as narrow as this crystal's is often half the real one, or less."]}, "run_times": {"this_property": ["r²SCAN+rVV10 single point with band energies, 3 runs (10 atoms, 128 k-points): from 12 s (bands at 2 k-points) to 17 s (bands at 40 k-points) on 4 vCPUs (AMD EPYC), summing to 41 s.", "r²SCAN+rVV10 single point with band energies, 11 runs (10 atoms, 128 k-points): from 9 s (bands at 84 k-points) to 24 s (bands at 761 k-points) on 16 vCPUs (AMD EPYC), summing to 2.8 min.", "BoltzTraP2, band interpolation and Boltzmann transport (10 atoms, 7 bands, 653 irreducible k-points): 14 s on 4 vCPUs (Intel Xeon).", "BoltzTraP2, band interpolation and Boltzmann transport (10 atoms, 7 bands, 1,843 irreducible k-points): 1.8 min on 32 vCPUs (AMD EPYC).", "Together these used 1.8 vCPU-hours."]}}